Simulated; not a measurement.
{"formula": "Nd2Zr2O7", "space_group": "Fd-3m", "property": "the electronic and static permittivities, Born charges and optical vibrations at Γ", "method": {"name": "a repeat of the dielectric response, starting from the crystal as relaxed in r²SCAN", "program": "VASP 6.6.1", "run_in": "r²SCAN", "the_first_calculation_was_run_in": "r²SCAN", "as_run": ["VASP calculated the response to a field from finite fields, and the vibrations at Γ from displacements in r²SCAN, for the crystal as our DFT code relaxed it."], "by_quantity": ["birefringence: r²SCAN, of the electrons alone, at long wavelengths; in size", "refractive index: r²SCAN, of the electrons alone, at long wavelengths"], "the_first_calculation_in_general": "Perturbation theory gives the electronic permittivity and, except in most magnets, the Born charges. Where it can't take the ground state's functional, another stands in. Harmonic vibrations give the ions' part. Against measurements, r²SCAN's electronic permittivity was typically 5% off (HSE06's 2%), at worst 31% high or 66% low, and the top frequency 3%. Across 120 crystals, r²SCAN's static permittivity was typically 4% off below 20, and 21% above. Our DFT code gives the electrons' response and force constants. A repeat uses VASP. Our own scripts take slopes where runs give only forces or Berry phases, impose symmetry and sum rules, find the modes, and apply Gonze and Lee's formulas.", "caveats": ["VASP's response to a field is on a fixed k-mesh, and unlike our DFT code's has no test of its own error.", "Our PAW files hold the 4f electrons of Nd in the core, as those of a trivalent ion, so its 4f moments and levels are left out unless a method treats that shell by name."]}, "notes": ["VASP calculated the response to a field from finite fields, and the vibrations at Γ from displacements in r²SCAN, for the crystal as our DFT code relaxed it.", "VASP's response to a field is on a fixed k-mesh, and unlike our DFT code's has no test of its own error. We set its finite fields up to 2.5 times as strong as those from which VASP warns of tunnelling.", "The f projector that our DFT code uses for Nd was set by agreement with VASP, so the two codes aren't wholly independent here."], "structure": {"origin_choice": 2, "cell": {"a": 10.709}, "sites": [["Nd", "16c", 0, 0, 0], ["Zr", "16d", 0.5, 0.5, 0.5], ["O", "8a", 0.125, 0.125, 0.125], ["O", "48f", 0.4157, 0.125, 0.125]], "relaxed_in": "r²SCAN", "starting_structure": "a measured one from the Crystallography Open Database"}, "values": {"electronic_permittivity": 4.42, "static_permittivity": 33.5, "refractive_index": 2.103, "birefringence": 0, "lowest_optical_vibration_at_Γ_in_cm⁻¹": 44, "highest_vibration_at_Γ_without_the_longitudinal_shift_in_cm⁻¹": 752, "highest_vibration_at_Γ_with_the_longitudinal_shift_in_cm⁻¹": 752}, "notes_on_the_results": {"notes": ["Electronic permittivity ε∞, with the ions held: 4.42. Well below the gap and above the vibrations, the mean gives a refractive index of 2.103.", "Born charges in e, as means over directions: Nd +4.09, Zr +5.61 (principal values +4.90, +5.96 and +5.96), O1 −2.80, O2 −2.77 (principal values −3.92, −2.45 and −1.93).", "Static permittivity, with the ions free and the cell held: 33.5. Of the 29.1 that the ions add to the mean, 8.64 comes from the vibration at 191 cm⁻¹ (kinetic energy 49% Zr and 42% O), 7.44 from that at 326 cm⁻¹ (50% Zr and 41% O) and 7.11 from that at 123 cm⁻¹ (79% Nd and 12% O). The lowest vibration that adds 0.1 or more is at 93 cm⁻¹ (44% Nd, 43% Zr and 13% O), and adds 4.87. The polar vibrations' mean frequency, weighted by what each adds and taken over inverse squares, is 147 cm⁻¹.", "Optical vibrations at Γ, without the longitudinal shift, run from 44 to 752 cm⁻¹, and number 63. The lowest one's kinetic energy is 99% Nd, and the highest one's 100% O. With the field that a long polar wave brings, the polar vibrations reach 668 cm⁻¹ at most, so the highest frequency is still the 752 of one that isn't polar."]}, "run_times": {"this_calculation": ["VASP, r²SCAN finite-field permittivity and Born charges with their ground state (22 atoms, 3×3×3 k-mesh): 77 min on 16 vCPUs (AMD EPYC).", "VASP, r²SCAN forces in one displaced cell for Γ phonons, 10 runs (22 atoms, 3×3×3 k-mesh): 1.9 to 3.5 min each on 16 vCPUs, summing to 24 min.", "Together these used 27 vCPU-hours."]}}